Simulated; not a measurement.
{"material": "CaTl", "space_group": "Pm-3m (221)", "method": "Plane-wave PAW DFT in our DFT code, on a perfect, fully ordered crystal, which may really be disordered, or stable only at another pressure or temperature. The main method, r²SCAN, relaxed it at 0 K within its space group, and searched its primitive cell for a lower electronic or magnetic state. Its Fermi surface is in r²SCAN, PBEsol, LAK (the meta-GGA of Lebeda, Aschebrock and Kümmel), HSE06 and r²SCAN with spin–orbit coupling, all from that structure and any moments, with no further search. Spin–orbit coupling is left out unless it's named. The interpolated bands were cut into sheets at a row of energies, for a thermal mean at 295 K, and Chambers's formula was summed over the electrons' semiclassical orbits on them, without magnetic breakdown. Except in any section on phonons, the scattering isn't calculated. Every state is assumed to have either the same mean free path λ or the same relaxation time, whose size then cancels from the weak-field Hall coefficient.", "definitions": "The Hall tensor R is that of E = (R B) × J, and is negative for electrons. Its mean is a third of its trace. The Hall density is 1/|eR|, from that mean, and counts the carriers only for a single round pocket. ρλ is the resistivity times an equal path, and its mean is that of the mean conductivity. The Hall mobility is the size of the mean R over the mean resistivity, so in an anisotropic metal it mixes directions. It's left out where the anisotropy is extreme, or puts it above the mobility for every choice of axes. The ballistic conductance is per area of the named plane. x lies along a, y in the plane of a and b, and z at right angles to both.", "tests": "Our tests, as shares of a Hall tensor's largest component (or of 0.5e-10 m³/C, if that is more), for assumed scattering: in the main method, finer meshes and sheets moved about 4,000 metals' tensors at 0 K by a median 0.3%, about one in 100 by over 10%, and the worst by 56%. Our own sum over the triangles stands in for the orbits where the usual sheets failed, where ρλ differs over tenfold between directions, or where the tensors at 0 and 295 K lie very far apart. In PBEsol, VASP with BoltzTraP2 repeated 131 cells of up to 8 atoms within a median 2.5% for equal paths and 5% for equal times, though a tenth were over about 20% off, and the worst 73%. The finer settings moved the mean transverse magnetoresistance at 100 T nm by a median 0.3% of itself and up to 20%, where it's over 0.001%. HSE06's k-mesh is twice as coarse as the others', and neither it nor the phonons' meshes were tested.", "lab_check": "Our Hall coefficients missed their lab check, which was fixed beforehand for equal paths. In 15 nonmagnetic compounds at room temperature, two of them silicides and none an aluminide, the main method's differed from the measured ones by a median 59%, with one sign wrong, and 5 of 14 elements' signs were wrong too. For equal times the compounds' differed by 57%, with no sign wrong. With the phonons' own scattering they differed by 39%, with no sign wrong, in the 14 that gave a value. Most of the measurements are of films or were read off figures, and three doubtful ones were left out. Other studies of three of our worst misses, which we looked for only afterwards, differ from those used by up to tenfold and lie nearer to ours, so these figures may overstate our errors up to twofold.", "series": ["The Ca–Tl system: Hall coefficients", "Crystals in Pm-3m with 1 Tl and 1 X in the primitive cell: Hall coefficients", "Crystals in Pm-3m with 1 Ca and 1 X in the primitive cell: Hall coefficients"], "with_the_phonons'_scattering": {"method": "The linearised Boltzmann equation was solved at 295 K, at each functional's own 0 K lattice and without spin–orbit coupling, with harmonic phonons and their couplings from density-functional perturbation theory. It leaves out thermal expansion, anharmonicity, defects and all other scattering. The mean free path is ρλ over the resistivity, averaged over three axes.", "doubts": ["Some of these results are doubtful; see the notes after them."], "by_method": {"r²SCAN": {"Hall_coefficient_1e-10_m3_C": 0.431, "resistivity_uohm_cm": 15.9, "mean_free_path_nm": 7.38, "Hall_mobility_cm2_V_s": 2.7, "cell_lengths_A": [3.857, 3.857, 3.857]}, "PBEsol": {"Hall_coefficient_1e-10_m3_C": 0.829, "resistivity_uohm_cm": 14.8, "mean_free_path_nm": 7.85, "Hall_mobility_cm2_V_s": 5.6, "cell_lengths_A": [3.821, 3.821, 3.821]}, "RPBE": {"Hall_coefficient_1e-10_m3_C": 0.141, "resistivity_uohm_cm": 14.4, "mean_free_path_nm": 8.24, "Hall_mobility_cm2_V_s": 0.98, "cell_lengths_A": [3.972, 3.972, 3.972]}}, "the_resistivity's_lab_check": "This method missed its lab check. At room temperature the main method differed from the measured phonon-limited resistivities of 10 compounds by a factor of 1.6 on average (7 too low). Studies of one compound can differ by 70%. It differed from 16 less certain values, most of which include defects' resistance, by a factor of 1.9 on average (15 too low).", "notes_on_the_results": {"doubts": ["In RPBE the program puts the Hall tensor's numerical error at over 5%."]}}, "Hall_coefficient_at_295_K_for_assumed_scattering_1e-10_m3_C": {"r²SCAN": {"equal_mean_free_paths": 0.476, "equal_relaxation_times": 0.367}, "PBEsol": {"equal_mean_free_paths": 0.018, "equal_relaxation_times": 0.454}, "LAK": {"equal_mean_free_paths": 0.492, "equal_relaxation_times": 0.32}, "HSE06": {"equal_mean_free_paths": 0.07, "equal_relaxation_times": 0.306}, "r²SCAN with spin–orbit coupling": {"equal_mean_free_paths": 0.146, "equal_relaxation_times": -0.145}}, "its_mean_for_equal_paths": {"sign": "It's within 0.05e-10 m³/C of zero in at least one method, so its sign is unsure.", "range_across_methods_1e-10_m3_C": 0.474, "as_percent_of_their_mean_size": 200.0, "equal_times_give_the_opposite_sign_in": ["r²SCAN with spin–orbit coupling"]}, "from_that_mean": {"r²SCAN": {"sign": "as of holes", "Hall_density_1e22_per_cm3": 13.1, "Hall_density_per_atom": 3.76, "Hall_mobility_for_each_nm_of_path_cm2_V_s": 0.407}, "LAK": {"sign": "as of holes", "Hall_density_1e22_per_cm3": 12.7, "Hall_density_per_atom": 3.64, "Hall_mobility_for_each_nm_of_path_cm2_V_s": 0.421}, "HSE06": {"sign": "as of holes", "Hall_density_1e22_per_cm3": 89.5, "Hall_density_per_atom": 25.7, "Hall_mobility_for_each_nm_of_path_cm2_V_s": 0.0614}}, "by_band_in_r²SCAN_for_equal_paths": {"about": "The bands near the Fermi level, upwards in energy, but for those with next to no part. Two that a screw axis sticks together on a face of the zone count as one.", "bands": [{"percent_of_the_conductivity": 19.8, "part_of_the_mean_Hall_coefficient_1e-10_m3_C": 0.994}, {"percent_of_the_conductivity": 68.3, "part_of_the_mean_Hall_coefficient_1e-10_m3_C": 0.192}, {"percent_of_the_conductivity": 12.0, "part_of_the_mean_Hall_coefficient_1e-10_m3_C": -0.71}]}, "magnetoresistance": {"about": "The rise of the resistivity in a field, in % and to no finer than 0.001, for equal paths. It depends only on the field times the path. A mean is over fields and currents along x, y and z. These values have no lab check.", "transverse_mean": {"r²SCAN": {"100 T nm": 1.4, "1000 T nm": 28.0}, "PBEsol": {"100 T nm": 1.5, "1000 T nm": 29.0}, "LAK": {"100 T nm": 1.4, "1000 T nm": 28.0}, "HSE06": {"100 T nm": 1.6, "1000 T nm": 30.0}, "r²SCAN with spin–orbit coupling": {"100 T nm": 0.72, "1000 T nm": 25.0}}, "longitudinal_mean": {"r²SCAN": {"100 T nm": 0.2, "1000 T nm": 3.0}, "PBEsol": {"100 T nm": 0.41, "1000 T nm": 4.8}, "LAK": {"100 T nm": 0.2, "1000 T nm": 2.9}, "HSE06": {"100 T nm": 0.38, "1000 T nm": 5.1}, "r²SCAN with spin–orbit coupling": {"100 T nm": 0.11, "1000 T nm": 1.9}}}, "Fermi_surface": {"r²SCAN": {"rho_lambda_1e-16_ohm_m2": 11.7, "mean_speed_1e5_m_s": 10.7, "ballistic_conductance_1e15_S_m2": {"(001)": 0.526, "(110)": 0.646, "(111)": 0.716}}, "PBEsol": {"rho_lambda_1e-16_ohm_m2": 11.7, "mean_speed_1e5_m_s": 9.68, "ballistic_conductance_1e15_S_m2": {"(001)": 0.534, "(110)": 0.65, "(111)": 0.716}}, "LAK": {"rho_lambda_1e-16_ohm_m2": 11.7, "mean_speed_1e5_m_s": 11.0, "ballistic_conductance_1e15_S_m2": {"(001)": 0.528, "(110)": 0.648, "(111)": 0.718}}, "HSE06": {"rho_lambda_1e-16_ohm_m2": 11.4, "mean_speed_1e5_m_s": 12.0, "ballistic_conductance_1e15_S_m2": {"(001)": 0.548, "(110)": 0.665, "(111)": 0.736}}, "r²SCAN with spin–orbit coupling": {"rho_lambda_1e-16_ohm_m2": 13.1, "mean_speed_1e5_m_s": 9.46, "ballistic_conductance_1e15_S_m2": {"(001)": 0.466, "(110)": 0.576, "(111)": 0.638}}}, "at_0_K": {"Hall_coefficient_1e-10_m3_C": {"r²SCAN": {"equal_mean_free_paths": 0.504, "equal_relaxation_times": 0.374}}, "largest_change_of_a_component_with_finer_meshes_and_sheets_in_r²SCAN": {"equal_mean_free_paths": {"1e-10_m3_C": 0.0, "percent_of_the_largest_component": 0.0}, "equal_relaxation_times": {"1e-10_m3_C": 0.002, "percent_of_the_largest_component": 0.5}}}, "copper_calculated_likewise": {"Hall_coefficient_at_295_K_1e-10_m3_C": {"with_the_phonons'_scattering": {"r²SCAN": -0.399, "PBEsol": -0.389, "RPBE": -0.477}, "equal_mean_free_paths": {"r²SCAN": -0.357, "PBEsol": -0.358, "LAK": -0.35, "HSE06": -0.375}, "equal_relaxation_times": {"r²SCAN": -0.452, "PBEsol": -0.453, "LAK": -0.444, "HSE06": -0.472}}, "transverse_magnetoresistance_at_100_T_nm_percent": {"r²SCAN": 0.027, "PBEsol": 0.027, "LAK": 0.027, "HSE06": 0.028}}, "structure_in_r²SCAN": {"conventional_cell": {"lengths_A": [3.8569, 3.8569, 3.8569], "angles_deg": [90.0, 90.0, 90.0]}, "primitive_vectors_A": [[3.8569, 0.0, 0.0], [0.0, 3.8569, 0.0], [0.0, 0.0, 3.8569]], "fractional_sites": [["Ca", 0.0, 0.0, 0.0], ["Tl", 0.5, 0.5, 0.5]]}, "run_times": ["r²SCAN relaxation of the crystal, with a search for lower electronic states, in our DFT code (2 atoms): 26 s on 32 vCPUs (Intel Xeon).", "r²SCAN Fermi sheets at 295 K, with their orbits in a magnetic field, in our DFT code (2 atoms): 206 s on 16 vCPUs (AMD EPYC 9755).", "r²SCAN Fermi sheets at 0 K, with their orbits in a magnetic field, in our DFT code, 2 runs (2 atoms): 14 to 21 s each on 16 vCPUs (AMD EPYC, AMD EPYC 9755).", "PBEsol Fermi sheets at 295 K, with their orbits in a magnetic field, in our DFT code (2 atoms): 144 s on 16 vCPUs (Intel Xeon).", "LAK Fermi sheets at 295 K, with their orbits in a magnetic field, in our DFT code (2 atoms): 141 s on 16 vCPUs (Intel Xeon).", "HSE06 Fermi sheets at 295 K, with their orbits in a magnetic field, in our DFT code (2 atoms): 196 s on 16 vCPUs (Intel Xeon).", "r²SCAN with spin–orbit coupling Fermi sheets at 295 K, with their orbits in a magnetic field, in our DFT code (2 atoms): 45 s on 16 vCPUs (Intel Xeon).", "r²SCAN phonons and their Hall coefficient, in our DFT code (2 atoms): 782 s on 32 vCPUs (Intel Xeon).", "PBEsol relaxation of the crystal, with a search for lower electronic states, in our DFT code (2 atoms): 16 s on 32 vCPUs (Intel Xeon).", "PBEsol phonons and their Hall coefficient, in our DFT code (2 atoms): 301 s on 32 vCPUs (Intel Xeon).", "RPBE relaxation of the crystal, with a search for lower electronic states, in our DFT code (2 atoms): 15 s on 32 vCPUs (AMD EPYC).", "RPBE phonons and their Hall coefficient, in our DFT code (2 atoms): 215 s on 32 vCPUs (Intel Xeon)."]}